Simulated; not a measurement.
{"formula": "MnFe2Te3", "space_group": "P2_1/m", "property": "band gap", "method": {"name": "HSE06, without phonons or spin–orbit coupling", "program": "dft", "known_error": "In our tests HSE06 left no gap in two magnets that are measured to have one of about 1 eV or more."}, "notes": ["The calculation keeps the crystal's symmetry, so it could miss a gap that needs orbitals or charges to order, or atoms to pair.", "The remaining notes are on the crystal's structure and ground state.", "r²SCAN+rVV10 can give a metal moments that are too large, or that the real one lacks, and can choose the wrong order."], "caution": "Some of these results are doubtful; see the notes after them.", "structure": {"cell": {"a": 7.637, "b": 3.819, "c": 10.511, "beta": 104.49}, "sites": [["Mn", "2e", 0.2338, 0.25, 0.2036], ["Fe", "2e", 0.0381, 0.25, 0.9332], ["Fe", "2e", 0.5812, 0.25, 0.5768], ["Te", "2e", 0.5874, 0.25, 0.3274], ["Te", "2e", 0.7167, 0.25, 0.9895], ["Te", "2e", 0.9342, 0.25, 0.6765]], "relaxed_in": "r²SCAN+rVV10", "starting_structure": "a calculated one from the Alexandria database"}, "values": {"band_gap_eV": 0.0}, "ground_state": {"method": "r²SCAN+rVV10", "program": "dft", "energy_above_hull_meV_per_atom": 29, "band_gap_eV": 0.0, "band_gap_with_spin_orbit_eV": 0.0, "magnetic_order": "antiferromagnetic", "kind_of_order_is_decided_in_this_method": false}, "notes_on_the_results": {"notes": ["The bands touch, cross or nearly do, so any gap is under 0.05 eV.", "The band edges aren't followed once the gap has closed, so how far the bands overlap or have crossed is unknown.", "HSE06's state is the lower of two that were found with the d or f orbitals filled differently, by 7 meV per atom.", "The remaining notes are on the crystal's structure and ground state.", "The magnetic order is undecided, since the lowest states are too close to rank with confidence."]}, "run_times": {"this_property": ["HSE06 single point with band energies, 3 runs (24 atoms, 30 k-points, spin-polarised): from 4.2 min (bands at 13 k-points) to 8.7 min (bands at 14 k-points) on 32 vCPUs (Intel Xeon), summing to 21 min.", "PBEsol+U single point, 5 runs (24 atoms, 6 k-points, spin-polarised): 22 to 42 s each on 4 vCPUs (Intel Xeon), summing to 2.4 min.", "PBEsol+U search for the lowest filling of the orbitals (24 atoms, 6 k-points, spin-polarised, light settings): 17 min on 4 vCPUs (Intel Xeon).", "PBEsol+U single point (24 atoms, 6 k-points, spin-polarised): 3.5 min on 4 vCPUs (Intel Xeon).", "PBEsol+U single point (24 atoms, 6 k-points, spin-polarised): 3.0 min on 16 vCPUs (Intel Xeon).", "Together these used 14 vCPU-hours."]}}